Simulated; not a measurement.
{"formula": "Cs3MoF8", "space_group": "Cmc2_1", "property": "relaxed structure and formation energy", "method": {"name": "r²SCAN+U (U = 2.7 eV on Mo)", "program": "dft", "known_error": "On oxides and halides with a U in our tests, it missed measured formation enthalpies by 0.03 eV per atom and volumes by 1% on average. Its competing phases and elements may have used any of our builds. Put on one zero, their energies agreed within 0.13 meV per atom in nine of ten, but about one magnetic run in fifty ended in another state."}, "notes": ["A learned potential took the relaxation's first steps, and DFT finished it. No distortion of lower symmetry was looked for, except any that an order of spins or orbitals brings, so the crystal may be unstable against one.", "The hull is built from a list of measured and predicted phases of these elements, in the same method. Most of those were relaxed by a learned potential and then loosely by DFT, which in a few left the potential's cell as it was.", "The energies of the metals with a U, and of O₂, F₂ and Cl₂, each have a shift that is fitted to measured formation enthalpies.", "In our tests on fluorides of Cr and Co, the method favoured the metal's higher valence by about 0.2 eV per metal atom, which bears on the energy above the hull.", "A label such as Cs1 counts that element's sites, in the structure's order.", "The formation energy is relative to bcc Cs, Mo's fitted energy and F₂'s fitted energy.", "The gap in r²SCAN+U may be too narrow, but a U on Mo or W can also open a gap in a crystal that is really a metal.", "r²SCAN+U can choose the wrong magnetic order, or give one to a crystal that really has none.", "A U can give moments to a compound with one d electron that really has none, as it does the metal SrVO₃, and VO₂, whose ions really pair.", "With a U, an order of the d orbitals can distort a crystal far more than it really does."], "caution": "Some of these results are doubtful; see the notes after them.", "structure": {"cell": {"a": 9.05, "b": 15.304, "c": 6.938}, "sites": [["Cs", "4a", 0, 0.1611, 0], ["Cs", "8b", 0.2351, 0.0793, 0.495], ["Mo", "4a", 0, 0.3374, 0.5022], ["F", "4a", 0, 0.0012, 0.7432], ["F", "4a", 0, 0.2134, 0.4277], ["F", "4a", 0, 0.3422, 0.2234], ["F", "4a", 0, 0.439, 0.6687], ["F", "8b", 0.136, 0.2867, 0.6881], ["F", "8b", 0.1885, 0.3899, 0.4265]], "relaxed_in": "r²SCAN+U (U = 2.7 eV on Mo)", "before_relaxation": {"source": "a guess, made by putting other elements into another crystal's structure, and relaxing or resizing it with learned potentials", "space_group": "P6_3mc", "cell": {"a": 8.929, "c": 6.904}, "sites": [["Cs", "6c", 0.1582, 0.8418, 0], ["Mo", "2b", "1/3", "2/3", 0.4954], ["F", "2a", 0, 0, 0.2516], ["F", "2b", "1/3", "2/3", 0.7767], ["F", "6c", 0.2117, 0.7883, 0.5695], ["F", "6c", 0.4292, 0.5708, 0.3128]]}}, "values": {"formation_energy_eV_per_atom": -2.938, "energy_above_hull_meV_per_atom": 0, "band_gap_eV": 1.73, "gap_is_direct": false, "least_direct_gap_eV": 1.75, "density_g_per_cm3": 4.47, "volume_Å3_per_atom": 20.02, "magnetic_order": "ferromagnetic", "kind_of_order_is_decided_in_this_method": false, "net_moment_μB_per_formula_unit": 1.0, "dimensions_of_bonding": 3, "is_polar": true, "nearest_neighbours_Å": {"Mo–F": 1.94, "Cs–F": 2.97}, "neighbours": {"Cs1": "10 F (8 at 2.97 to 3.18 and 2 at 3.63 Å) [1 more F at 4.05 Å]", "Cs2": "10 F at 2.99 to 3.56 Å [1 more F at 4.03 Å]", "Mo": "7 F (4 at 1.94, 2 at 1.96 and 1 at 1.97 Å)", "F1": "6 Cs at 2.99 to 3.03 Å", "F2, F3 and F6": "1 Mo at 1.94 to 1.97 Å and 3 Cs at 2.97 to 3.18 Å", "F4": "1 Mo at 1.94 Å and 4 Cs (2 at 3.31 and 2 at 3.44 Å)", "F5": "1 Mo at 1.94 Å and 4 Cs (2 at 3.15 to 3.18 and 2 at 3.56 to 3.63 Å)"}, "lowest_mixture_of_other_formulas": [{"formula": "Cs2MoF7", "space_group": "C2/c", "share_of_atoms": 0.833, "formation_energy_eV_per_atom": -2.921, "structure_is_from": "Alexandria"}, {"formula": "CsF", "space_group": "Fm-3m", "share_of_atoms": 0.167, "formation_energy_eV_per_atom": -2.867, "structure_is_from": "the Materials Project"}], "energy_above_that_mixture_meV_per_atom": -26}, "notes_on_the_results": {"notes": ["The lowest orders that were compared lie within 1 meV per magnetic atom of each other, so in this method the crystal would order only below about 10 K, if at all, unless other pairs of spins couple more strongly.", "The crystal's relaxation began in space group P6_3mc with 24 atoms in the primitive cell, and didn't keep that symmetry.", "Learned potentials relaxed some other structures of this formula and put them higher, and DFT didn't calculate them, so one may still be lower.", "The magnetic order is undecided, since the lowest states are too close to rank with confidence.", "Occupations of the d shells' natural orbitals, out of 1 for each spin, with U = 2.7 eV on Mo: Mo, majority 0.97, 0.33 × 2, 0.30, 0.27 and minority 0.31 × 2, 0.29, 0.24, 0.19.", "The electrons with a U may settle in several states, and this is the lowest that a search found in this cell. The orbitals with a U have less symmetry than the starting structure, and the atoms were free to follow.", "The band gap is indirect, from the zone-boundary point k = (0, 1, 0) to the zone-boundary point k = (0, 0, 0.5). Both edges of the gap belong to the majority spin. The least direct gap within one spin lies at the zone-boundary point k = (0, 1, 0). Here k is in the reciprocal axes of the conventional cell."]}, "run_times": {"relaxation_and_ground_state": ["The learned potential PET-MAD, first guess at the structure, which DFT may not use (24 atoms): 17 s on 4 vCPUs (AMD EPYC).", "r²SCAN+U single point (24 atoms, 36 k-points, spin-polarised): 2.0 min on 4 vCPUs (Intel Xeon).", "r²SCAN+U search for the lowest filling of the orbitals, 3 runs (24 atoms, spin-polarised, light settings): from 39 s (9 k-points) to 15 min (12 k-points) on 4 vCPUs (Intel Xeon), summing to 21 min.", "r²SCAN+U single point, 12 runs (24 atoms): from 18 s (24 k-points, light settings) to 3.3 min (36 k-points, spin-polarised) on 4 vCPUs (Intel Xeon), summing to 16 min.", "r²SCAN+U single point, 8 runs (spin-polarised): from 25 s (24 atoms, 24 k-points, light settings) to 49 s (24 atoms, 96 k-points) on 16 vCPUs (Intel Xeon), summing to 4.8 min.", "r²SCAN+U relaxation, 2 runs (24 atoms, spin-polarised): 39 s (24 k-points, 6 steps) and 65 s (36 k-points, 7 steps) on 16 vCPUs (Intel Xeon).", "r²SCAN+U single point with band energies, 2 runs (24 atoms, 96 k-points, spin-polarised): 62 s (bands at 15 k-points) and 77 s (bands at 49 k-points) on 16 vCPUs (Intel Xeon).", "Together these used 5.0 vCPU-hours."]}}